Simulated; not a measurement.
{"formula": "C21H21NO", "space_group": "P1", "property": "Bader charges", "method": {"name": "r²SCAN+rVV10, with Bader's analysis of the density", "program": "our DFT code", "known_error": "In our tests on over 100 crystals, our DFT code's and VASP's mean charges of an element differed by 0.01 e in the median, and by about 0.3 e at most, in perchlorates, where our DFT code's match a calculation with all the electrons."}, "notes": ["Sites are numbered by element in the order of the structure's list, and are given only where an element's atoms differ by 0.05 e or more.", "A Bader charge is not an oxidation state: in a salt it's usually smaller, and in an alloy it also counts how the atoms share the space.", "Our own script averages the atoms' charges, and gives any maximum of the density on a bond between two like atoms of a non-metal or metalloid to those atoms.", "The remaining notes are on the crystal's structure and ground state.", "In a crystal of molecules, the gap in r²SCAN+rVV10 was typically 35 to 45% narrower than by G₀W₀ in our tests."], "caution": "The crystal's structure or ground state is in some doubt; see the notes after the results.", "structure": {"cell": {"a": 5.475, "b": 7.866, "c": 9.443, "alpha": 82.49, "beta": 76.65, "gamma": 80.11}, "sites": [["C", "1a", 0, 0, 0], ["C", "1a", 0.0979, 0.46, 0.7825], ["C", "1a", 0.1636, 0.0988, 0.3084], ["C", "1a", 0.1549, 0.4185, 0.3084], ["C", "1a", 0.2035, 0.6699, 0.1122], ["C", "1a", 0.2617, 0.9397, 0.4026], ["C", "1a", 0.2556, 0.9359, 0.952], ["C", "1a", 0.3111, 0.4956, 0.1685], ["C", "1a", 0.3554, 0.7736, 0.008], ["C", "1a", 0.4157, 0.1961, 0.4438], ["C", "1a", 0.4459, 0.0028, 0.4783], ["C", "1a", 0.5305, 0.4086, 0.1017], ["C", "1a", 0.5352, 0.3107, 0.4927], ["C", "1a", 0.6942, 0.259, 0.596], ["C", "1a", 0.7041, 0.5741, 0.6358], ["C", "1a", 0.7964, 0.3968, 0.6515], ["C", "1a", 0.8087, 0.6927, 0.692], ["C", "1a", 0.8484, 0.901, 0.1055], ["C", "1a", 0.9948, 0.3424, 0.7248], ["C", "1a", 0.948, 0.7382, 0.1613], ["C", "1a", 1.0052, 0.6359, 0.7657], ["H", "1a", 0.0849, 0.7292, 0.8097], ["H", "1a", 0.1043, 0.8946, 0.4838], ["H", "1a", 0.1331, 0.5016, 0.3965], ["H", "1a", 0.2409, 0.0922, 0.1912], ["H", "1a", 0.2524, 0.4155, 0.8388], ["H", "1a", 0.4033, -0.0286, 0.5967], ["H", "1a", 0.3542, 0.8335, 0.3363], ["H", "1a", 0.3795, 0.0124, 0.8714], ["H", "1a", 0.4974, 0.4467, 0.4554], ["H", "1a", 0.555, 0.7272, 0.9709], ["H", "1a", 0.6034, 0.2821, 0.1484], ["H", "1a", 0.6441, 0.9466, 0.4412], ["H", "1a", 0.5465, 0.6205, 0.5825], ["H", "1a", 0.6422, 0.4591, -0.0005], ["H", "1a", 0.6495, 0.9498, 0.1436], ["H", "1a", 0.7385, 0.83, 0.6796], ["H", "1a", 0.8223, 0.6639, 0.242], ["H", "1a", 0.9568, 0.122, 0.325], ["H", "1a", 1.0671, 0.2053, 0.7332], ["H", "1a", 0.9199, 0.1261, 0.9566], ["H", "1a", 0.9628, 0.4167, 0.2938], ["O", "1a", 0.7545, 0.1054, 0.6427], ["N", "1a", 0.2481, 0.2432, 0.3573]], "relaxed_in": "r²SCAN+rVV10", "starting_structure": "a measured one from the Crystallography Open Database"}, "values": {"mean_charges_e": {"C": 0.07, "H": 0.05, "O": -1.22, "N": -1.28}, "charges_of_unlike_sites_e": {"C1": -0.04, "C2": -0.04, "C3": 0.34, "C4": 0.38, "C5": -0.02, "C6": 0.0, "C7": -0.06, "C8": -0.06, "C9": -0.05, "C10": 0.48, "C11": 0.02, "C12": -0.08, "C13": -0.04, "C14": 0.95, "C15": -0.06, "C16": -0.05, "C17": -0.06, "C18": -0.04, "C19": -0.05, "C20": -0.05, "C21": -0.06, "H1": 0.07, "H2": 0.05, "H3": 0.06, "H4": 0.03, "H5": 0.05, "H6": 0.06, "H7": 0.01, "H8": 0.07, "H9": 0.02, "H10": 0.07, "H11": 0.04, "H12": 0.04, "H13": 0.04, "H14": 0.07, "H15": 0.04, "H16": 0.11, "H17": 0.04, "H18": 0.04, "H19": 0.07, "H20": 0.06, "H21": 0.05}, "mean_basin_volumes_Å3": {"C": 10.4, "H": 6.5, "O": 17.7, "N": 10.1}}, "ground_state": {"method": "r²SCAN+rVV10", "program": "our DFT code", "energy_above_hull_meV_per_atom": 168, "magnetic_order": "none"}, "notes_on_the_results": {"notes": ["The remaining notes are on the crystal's structure and ground state.", "The crystal's relaxation moved far from the starting structure.", "Its volume ends 9% smaller than in the measured structure from which it began. The calculation leaves out thermal and zero-point expansion."]}, "run_times": {"this_property": ["Our DFT code, r²SCAN+rVV10 single point with Bader charges (44 atoms, 112 k-points): 46 s on 16 vCPUs (AMD EPYC)."]}}